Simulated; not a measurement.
{"material": "amorphous SiO₂/largely crystalline HfO₂ with an oxide layer of 50% Bi and 50% Ge", "family": "dipole layers between amorphous silica and largely crystalline hafnia", "design": {"dopant": "Ge", "codopant": "Bi", "share": 50}, "added_cations_1e14_per_cm2": {"Bi": 3.63, "Ge": 3.63}, "method": "Learned potentials made this structure. NEP89 quenched the two films, and PET-MAD relaxed them, and then, with every mass set to 25 u, melted the middle of the stack at 5000 K, held it at 3200 K for 4.5 ps, cooled it to 1400 K in 9 ps and then to 100 K, and relaxed it. r²SCAN at 500 eV (PAW, Γ point, dipole correction) then relaxed it for up to 12 steps, towards 0.12 eV/Å. Atoms tagged 0 stayed where the potentials put them, and those tagged 2 moved as one body. The undoped stacks' and crystalline oxides' values were calculated beforehand in the DFT code, with the same PAW files. A threshold shift is the vacuum step of a blank, which is the same stack with a layer of HfO₂, less this stack's.", "check_against_measurements": "This method missed its check: for six elements, differences between mean shifts were 0.32 V off, where 0.25 was allowed and predicting no change gives 0.44. That supports a large change's direction, and not its size. The other quantities are unchecked. No measured shift was compared for Bi. No measured shift was compared for Ge.", "limits": "There is no silicon channel, gate metal or fixed charge, and the layer was put at the interface by hand. The potentials have no explicit long-range electrostatics. PET-MAD's energies favour large dipoles more than r²SCAN's do, so it probably exaggerates differences between layers. The slab's free faces can set its gap. The melt's height is fixed by an assumed volume for each oxide, which the added thickness mostly repeats.", "note": "This is one small glass. Its step scatters from glass to glass by 0.6 to 1.2 V, depending on the layer, so only the mean of many is a prediction. A state's shares are as the DFT code divides it among the atoms, and another division would give other shares.", "zero_of_the_shifts": "The blank only adds HfO₂ to HfO₂, which should shift nothing, yet its vacuum step lies 0.26 ± 0.05 V from that of the stack with no layer, for an unknown cause. So the zero of these shifts is unsure by about that much, and those from the blank were mostly more negative than the measured ones.", "threshold_shift_of_all_cells_V": {"mean": -0.493, "standard_error": 0.067, "cells": 128, "mean_from_the_stack_with_no_layer": -0.228}, "r2SCAN": {"vacuum_step_hafnia_less_silica_eV": -1.584, "slab_gap_eV": 3.42, "highest_filled_state_shares": {"O": 0.92, "Si": 0.0, "Hf": 0.05, "Ge": 0.0, "Bi": 0.02}, "lowest_empty_state_shares": {"O": 0.47, "Si": 0.0, "Hf": 0.09, "Ge": 0.05, "Bi": 0.38}, "threshold_shift_V": -0.274, "largest_force_left_eV_per_angstrom": 0.111, "dopants": {"Bi": {"effective_coordination_number": 3.12, "oxygen_bond_angstrom": 2.135, "share_of_its_oxygens_on_Si": 0.09, "share_of_its_oxygens_on_Hf": 0.45}, "Ge": {"effective_coordination_number": 3.98, "oxygen_bond_angstrom": 1.754, "share_of_its_oxygens_on_Si": 0.12, "share_of_its_oxygens_on_Hf": 0.62}}, "Si_O_Si_bridges": 46, "oxygens_on_one_Si": 4, "O_O_bonds": 0}, "structure_from_the_learned_potentials": {"cell_angstrom": [10.5, 10.5, 30.0], "elements": "O O Si O Si O O O O O Si Si O O O O O O O Si O O Si O O O O O Si O O O O Si O Si O Si O O Si O O O Si O O O Si O Si Si Si Si Si O O O O O O O O O Si Si Si Si O Si O Si Hf O O O Hf Hf O O O O O O Hf Hf O O O O O O O O O O O O O O O Hf Hf O O Hf Hf O O Hf Hf O O O Hf O O Hf Hf Hf O Hf O O O O O Hf O O Hf Hf O Hf O O O O Hf Hf O O Hf Hf Ge Bi Ge O O O O O O Bi O O O O Bi Bi O O O Ge O Ge", "tags": "0001001101111000001110110011010100000101011001001011111111001111100000001122122121212221211112212222221121111222212211221121211222112111121211121111111111111111111111", "positions_angstrom": [[3.497, 2.172, 6.573], [4.709, 10.22, 8.9], [0.591, 2.062, 8.935], [7.468, 2.586, 9.637], [2.102, 1.363, 6.583], [1.678, 7.81, 5.475], [0.794, 2.032, 10.513], [2.912, 3.595, 10.899], [9.574, 1.588, 8.591], [8.661, 0.557, 10.828], [6.878, 4.017, 10.056], [9.332, 5.243, 11.694], [5.567, 3.853, 10.998], [1.025, 2.388, 5.918], [9.637, 4.157, 6.666], [4.038, 8.484, 6.127], [7.383, 0.137, 8.542], [5.687, 0.768, 6.733], [6.979, 6.767, 15.188], [4.146, 4.466, 11.459], [10.22, 5.941, 10.514], [10.448, 8.305, 9.208], [4.562, 1.005, 9.887], [7.952, 4.766, 10.996], [1.365, 6.654, 7.856], [8.922, 6.267, 8.286], [8.297, 7.735, 10.52], [2.318, 7.82, 10.128], [2.509, 8.99, 6.233], [8.896, 9.255, 12.68], [2.26, 10.498, 5.708], [3.179, 1.066, 10.744], [4.19, 7.248, 8.504], [8.236, 1.189, 9.41], [9.948, 6.637, 5.94], [6.011, 10.142, 7.874], [7.526, 5.428, 6.246], [3.863, 7.338, 10.105], [5.747, 3.474, 6.648], [5.118, 9.811, 13.163], [4.978, 2.168, 7.187], [8.998, 6.498, 12.719], [10.06, 3.977, 12.373], [4.911, 2.234, 8.83], [9.001, 5.64, 6.794], [4.69, 8.302, 11.095], [5.216, 6.1, 6.608], [1.629, 1.094, 8.131], [0.099, 2.742, 13.315], [0.963, 3.523, 8.295], [5.14, 8.262, 12.674], [9.457, 7.064, 9.588], [5.705, 0.706, 12.615], [2.181, 2.23, 11.32], [8.222, 7.844, 12.156], [3.99, 5.896, 10.786], [4.226, 7.431, 13.692], [0.011, 3.302, 14.818], [6.573, 4.87, 8.701], [2.074, 9.091, 7.786], [7.251, 0.812, 13.084], [5.726, 0.828, 10.998], [9.774, 1.333, 13.12], [4.719, 1.835, 13.173], [8.671, 0.366, 12.425], [6.244, 4.941, 7.094], [4.938, 7.596, 7.136], [1.471, 7.997, 8.781], [6.199, 8.6, 7.408], [1.042, 6.544, 6.256], [1.518, 5.007, 5.973], [0.704, 3.779, 6.692], [9.968, 8.907, 20.202], [4.676, 5.139, 20.779], [6.449, 6.491, 22.71], [9.949, 3.968, 22.52], [6.596, 3.561, 20.406], [8.198, 5.375, 23.002], [8.194, 9.254, 24.456], [8.204, 10.133, 20.75], [6.449, 3.966, 22.518], [9.7, 1.685, 19.124], [2.948, 6.49, 22.711], [1.147, 10.35, 20.784], [4.698, 5.376, 23.002], [1.197, 0.128, 22.988], [8.202, 6.816, 24.522], [8.152, 2.532, 20.893], [9.948, 1.247, 22.702], [0.269, 9.789, 18.384], [10.065, 7.205, 18.791], [9.998, 4.595, 18.875], [4.689, 10.408, 20.905], [4.696, 9.255, 24.46], [4.698, 6.815, 24.525], [1.28, 5.076, 20.846], [6.445, 9.218, 22.506], [4.696, 4.002, 24.471], [9.948, 6.493, 22.7], [4.696, 1.56, 24.516], [9.948, 9.221, 22.504], [6.449, 7.965, 24.092], [2.692, 3.737, 17.082], [5.86, 9.774, 18.701], [2.948, 9.216, 22.506], [8.256, 6.112, 19.06], [9.857, 3.409, 20.508], [1.272, 2.506, 20.439], [9.861, 7.888, 15.357], [1.197, 5.376, 23.001], [9.948, 7.963, 24.087], [1.199, 4.002, 24.473], [1.198, 1.559, 24.518], [1.19, 7.794, 20.556], [2.948, 7.964, 24.093], [2.947, 1.242, 22.7], [2.207, 8.205, 16.179], [4.722, 0.992, 19.276], [9.948, 2.709, 24.1], [6.448, 2.708, 24.098], [2.987, 10.312, 18.893], [1.27, 1.082, 18.966], [8.197, 4.001, 24.474], [1.645, 2.342, 12.856], [2.946, 3.966, 22.517], [4.755, 2.575, 20.606], [4.676, 7.945, 20.952], [4.696, 0.126, 22.986], [1.193, 6.814, 24.522], [6.448, 1.243, 22.704], [10.089, 3.867, 16.701], [2.988, 3.618, 20.434], [8.198, 1.559, 24.52], [2.859, 8.967, 20.427], [2.916, 4.778, 18.829], [8.268, 5.087, 20.852], [8.246, 7.701, 20.401], [1.196, 9.254, 24.458], [1.243, 6.156, 19.152], [8.198, 0.129, 22.987], [3.131, 7.254, 19.088], [8.787, 5.522, 16.787], [6.601, 8.872, 20.448], [2.948, 2.708, 24.096], [8.196, 1.583, 18.163], [2.655, 6.578, 14.872], [4.588, 3.223, 14.193], [3.546, 2.834, 15.523], [1.246, 5.155, 16.88], [8.165, 0.114, 17.217], [6.571, 1.872, 18.862], [3.922, 5.444, 16.161], [6.173, 7.038, 19.1], [6.135, 5.066, 16.311], [4.003, 4.494, 13.092], [6.167, 3.689, 14.743], [6.897, 4.58, 18.75], [3.212, 2.28, 18.615], [6.562, 9.387, 16.784], [0.537, 9.41, 16.243], [6.692, 7.792, 12.628], [1.037, 2.48, 17.334], [7.899, 7.925, 17.439], [8.5, 7.05, 15.989], [8.43, 2.827, 16.986], [4.633, 6.609, 19.797]]}, "structure_after_r2SCAN": {"cell_angstrom": [10.5, 10.5, 30.0], "elements": "O O Si O Si O O O O O Si Si O O O O O O O Si O O Si O O O O O Si O O O O Si O Si O Si O O Si O O O Si O O O Si O Si Si Si Si Si O O O O O O O O O Si Si Si Si O Si O Si Hf O O O Hf Hf O O O O O O Hf Hf O O O O O O O O O O O O O O O Hf Hf O O Hf Hf O O Hf Hf O O O Hf O O Hf Hf Hf O Hf O O O O O Hf O O Hf Hf O Hf O O O O Hf Hf O O Hf Hf Ge Bi Ge O O O O O O Bi O O O O Bi Bi O O O Ge O Ge", "tags": "0001001101111000001110110011010100000101011001001011111111001111100000001122122121212221211112212222221121111222212211221121211222112111121211121111111111111111111111", "positions_angstrom": [[3.497, 2.172, 6.573], [4.709, 10.22, 8.9], [0.591, 2.062, 8.935], [7.475, 2.588, 9.625], [2.102, 1.363, 6.583], [1.678, 7.81, 5.475], [0.855, 2.041, 10.501], [2.955, 3.63, 10.902], [9.574, 1.588, 8.591], [8.71, 0.562, 10.816], [6.908, 4.023, 10.045], [9.379, 5.236, 11.671], [5.602, 3.877, 10.985], [1.025, 2.388, 5.918], [9.637, 4.157, 6.666], [4.038, 8.484, 6.127], [7.383, 0.137, 8.542], [5.687, 0.768, 6.733], [7.454, 6.988, 15.144], [4.192, 4.504, 11.448], [10.257, 5.944, 10.493], [10.448, 8.305, 9.208], [4.62, 1.004, 9.887], [8.004, 4.753, 10.972], [1.365, 6.654, 7.856], [8.922, 6.267, 8.286], [8.317, 7.725, 10.51], [2.33, 7.836, 10.127], [2.509, 8.99, 6.233], [9.053, 9.246, 12.641], [2.26, 10.498, 5.708], [3.262, 1.082, 10.77], [4.19, 7.248, 8.504], [8.236, 1.189, 9.41], [9.948, 6.637, 5.94], [6.011, 10.142, 7.874], [7.526, 5.428, 6.246], [3.881, 7.368, 10.1], [5.747, 3.474, 6.648], [5.112, 9.893, 13.106], [4.978, 2.168, 7.187], [9.032, 6.49, 12.692], [10.131, 3.975, 12.33], [4.911, 2.234, 8.83], [9.001, 5.64, 6.794], [4.739, 8.34, 11.053], [5.216, 6.1, 6.608], [1.629, 1.094, 8.131], [0.208, 2.752, 13.262], [0.963, 3.523, 8.295], [5.214, 8.342, 12.623], [9.471, 7.059, 9.577], [5.827, 0.729, 12.571], [2.25, 2.244, 11.292], [8.301, 7.864, 12.14], [4.018, 5.935, 10.792], [4.372, 7.469, 13.642], [0.267, 3.361, 14.738], [6.573, 4.87, 8.701], [2.074, 9.091, 7.786], [7.36, 0.734, 13.084], [5.824, 0.824, 10.953], [9.858, 1.353, 13.107], [4.982, 1.964, 13.113], [8.787, 0.353, 12.405], [6.244, 4.941, 7.094], [4.938, 7.596, 7.136], [1.471, 7.997, 8.781], [6.199, 8.6, 7.408], [1.042, 6.544, 6.256], [1.518, 5.007, 5.973], [0.704, 3.779, 6.692], [10.561, 8.954, 20.06], [5.275, 5.209, 20.636], [7.069, 6.553, 22.564], [10.569, 4.03, 22.374], [7.187, 3.608, 20.271], [8.819, 5.438, 22.856], [8.815, 9.317, 24.309], [8.813, 10.196, 20.59], [7.069, 4.029, 22.372], [10.291, 1.757, 18.992], [3.569, 6.552, 22.565], [1.763, 10.41, 20.646], [5.318, 5.439, 22.856], [1.817, 0.19, 22.841], [8.822, 6.878, 24.376], [8.751, 2.594, 20.772], [10.568, 1.31, 22.556], [0.835, 9.865, 18.272], [10.655, 7.26, 18.664], [10.57, 4.661, 18.745], [5.303, 10.468, 20.755], [5.316, 9.318, 24.313], [5.319, 6.877, 24.379], [1.89, 5.148, 20.702], [7.066, 9.281, 22.36], [5.317, 4.064, 24.325], [10.569, 6.555, 22.554], [5.317, 1.622, 24.37], [10.569, 9.284, 22.358], [7.07, 8.028, 23.946], [3.219, 3.784, 16.994], [6.444, 9.842, 18.555], [3.569, 9.279, 22.359], [8.832, 6.171, 18.928], [10.446, 3.473, 20.376], [1.859, 2.572, 20.316], [10.403, 7.944, 15.207], [1.818, 5.438, 22.854], [10.569, 8.026, 23.941], [1.819, 4.064, 24.326], [1.818, 1.622, 24.372], [1.804, 7.861, 20.399], [3.569, 8.027, 23.946], [3.568, 1.305, 22.554], [2.613, 8.173, 16.206], [5.303, 1.061, 19.141], [10.569, 2.771, 23.954], [7.068, 2.771, 23.952], [3.579, 10.375, 18.75], [1.855, 1.147, 18.852], [8.817, 4.064, 24.328], [1.741, 2.312, 12.827], [3.567, 4.028, 22.37], [5.339, 2.638, 20.469], [5.296, 7.997, 20.827], [5.317, 0.189, 22.84], [1.814, 6.877, 24.376], [7.068, 1.305, 22.558], [10.574, 3.919, 16.634], [3.575, 3.686, 20.3], [8.818, 1.622, 24.374], [3.477, 9.027, 20.282], [3.497, 4.855, 18.692], [8.876, 5.141, 20.714], [8.835, 7.757, 20.27], [1.817, 9.317, 24.312], [1.846, 6.248, 19.014], [8.818, 0.192, 22.84], [3.752, 7.326, 18.951], [9.295, 5.597, 16.646], [7.207, 8.946, 20.299], [3.568, 2.771, 23.95], [8.777, 1.611, 18.055], [2.888, 6.559, 14.859], [4.992, 3.373, 14.108], [4.176, 2.837, 15.543], [1.767, 5.215, 16.746], [8.782, 0.185, 17.04], [7.164, 1.908, 18.768], [4.364, 5.485, 16.002], [6.774, 7.116, 18.936], [6.577, 5.237, 16.152], [4.123, 4.534, 13.083], [6.576, 3.984, 14.468], [7.457, 4.655, 18.625], [3.765, 2.35, 18.505], [7.159, 9.46, 16.638], [1.047, 9.49, 16.134], [6.776, 7.925, 12.606], [1.578, 2.543, 17.194], [8.529, 8.046, 17.345], [9.04, 7.142, 15.883], [8.928, 2.897, 16.913], [5.25, 6.678, 19.654]]}, "run_times": ["melt and quench of 2 cells with the learned potential PET-MAD, 64 runs (166 atoms): 2,166 to 7,622 s each on 4 vCPUs (AMD EPYC, Intel Xeon).", "r²SCAN relaxation, 128 runs (166 atoms): 136 to 1,329 s each on 16 vCPUs (AMD EPYC, Intel Xeon).", "HSE06 single point, 4 runs (166 atoms): 404 to 640 s each on 16 vCPUs (AMD EPYC, Intel Xeon)."]}